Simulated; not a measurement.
{"formula": "Mn2Co2Ni2InGa", "space_group": "P-4m2", "property": "relaxed structure and formation energy", "method": {"name": "r²SCAN", "program": "dft", "known_error": "On magnetic metals in our tests, it missed measured formation enthalpies by 0.08 eV per atom and volumes by 2% on average. Its competing phases and elements may have used any of our builds. Put on one zero, their energies agreed within 0.13 meV per atom in nine of ten, but about one magnetic run in fifty ended in another state."}, "notes": ["A learned potential took the relaxation's first steps, and DFT finished it. No distortion of lower symmetry was looked for, except any that an order of spins or orbitals brings, so the crystal may be unstable against one.", "The hull is built from a list of measured and predicted phases of these elements, in the same method. Most of those were relaxed by a learned potential and then loosely by DFT, which in a few left the potential's cell as it was.", "In our tests the cohesive energies of 22 transition metals missed by 0.4 eV per atom on average, and a compound carries its elements' errors in proportion.", "The states at the Fermi level are averaged over about 0.1 eV.", "A label such as Mn1 counts that element's sites, in the structure's order.", "Our list of phases has no other structure of this formula, so none was compared.", "r²SCAN puts the magnetic metals Cr, Fe and Co too low in energy beside many of their compounds, so one that has been made can seem unstable, most of all where that element is among its competing phases. In our tests, the formation energies of CoSb, Co₂P, Zr₂Co, HfCo₂, FeGe, FeSi and Cr₃Si lay about 0.1 to 0.2 eV per atom above measured ones, but those of Pt's alloys with Cr or Fe (CrPt₃, FePt, FePt₃ and Fe₃Pt) lay about as far below.", "r²SCAN can give a metal moments that are too large, or that the real one lacks, and can choose the wrong order."], "values": {"formation_energy_eV_per_atom": -0.253, "energy_above_hull_meV_per_atom": 41, "cohesive_energy_eV_per_atom": 4.06, "band_gap_eV": 0.0, "states_at_fermi_level_per_eV_per_atom": 0.29, "unenhanced_sommerfeld_coefficient_mJ_per_K2_per_mol_of_atoms": 0.68, "density_g_per_cm3": 8.66, "volume_Å3_per_atom": 12.69, "magnetic_order": "ferromagnetic", "kind_of_order_is_decided_in_this_method": true, "net_moment_μB_per_formula_unit": 10.26, "dimensions_of_bonding": 3, "is_polar": false, "nearest_neighbours_Å": {"Co–Ga": 2.49, "Mn–Co": 2.49, "Mn–Ni": 2.49, "Ni–In": 2.6}, "neighbours": {"Mn1": "4 Ni at 2.60 Å, 4 Co at 2.60 Å, 4 In at 2.93 Å and 2 Ga at 2.96 Å", "Mn2": "4 Co at 2.49 Å, 4 Ni at 2.49 Å, 4 Ga at 2.93 Å and 2 In at 2.96 Å", "Co": "4 Mn (2 at 2.49 and 2 at 2.60 Å), 2 Ga at 2.49 Å, 2 In at 2.60 Å and 5 Ni (1 at 2.78 and 4 at 2.93 Å)", "Ni": "4 Mn (2 at 2.49 and 2 at 2.60 Å), 2 Ga at 2.49 Å, 2 In at 2.60 Å and 5 Co (1 at 2.78 and 4 at 2.93 Å)", "In": "4 Ni at 2.60 Å, 4 Co at 2.60 Å and 6 Mn (4 at 2.93 and 2 at 2.96 Å)", "Ga": "4 Co at 2.49 Å, 4 Ni at 2.49 Å and 6 Mn (4 at 2.93 and 2 at 2.96 Å)"}, "lowest_mixture_of_other_formulas": [{"formula": "MnCoNiGa", "space_group": "F-43m", "share_of_atoms": 0.5, "formation_energy_eV_per_atom": -0.369, "structure_is_from": "OQMD"}, {"formula": "Ni2In3", "space_group": "P-3m1", "share_of_atoms": 0.208, "formation_energy_eV_per_atom": -0.223, "structure_is_from": "the Materials Project"}, {"formula": "MnCo2", "space_group": "Cmmm", "share_of_atoms": 0.142, "formation_energy_eV_per_atom": -0.151, "structure_is_from": "our own calculations"}, {"formula": "Mn8Co3Ni5", "space_group": "Pm-3m", "share_of_atoms": 0.133, "formation_energy_eV_per_atom": -0.282, "structure_is_from": "our own calculations"}, {"formula": "Mn2Co", "space_group": "I4/mmm", "share_of_atoms": 0.017, "formation_energy_eV_per_atom": -0.227, "structure_is_from": "our own calculations"}], "energy_above_that_mixture_meV_per_atom": 41}, "structure": {"cell": {"a": 4.138, "c": 5.929}, "sites": [["Mn", "1a", 0, 0, 0], ["Mn", "1c", 0.5, 0.5, 0.5], ["Co", "2g", 0, 0.5, 0.2655], ["Ni", "2g", 0, 0.5, 0.7345], ["In", "1b", 0.5, 0.5, 0], ["Ga", "1d", 0, 0, 0.5]], "relaxed_in": "r²SCAN", "before_relaxation": {"source": "a calculated one from the Open Quantum Materials Database", "space_group": "P-4m2", "cell": {"a": 4.142, "c": 5.974}, "sites": [["Mn", "1a", 0, 0, 0], ["Mn", "1c", 0.5, 0.5, 0.5], ["Co", "2g", 0, 0.5, 0.2665], ["Ni", "2g", 0, 0.5, 0.7334], ["In", "1b", 0.5, 0.5, 0], ["Ga", "1d", 0, 0, 0.5]]}}, "notes_on_the_results": {"notes": ["The formation energy is relative to antiferromagnetic δ-Mn (lower in r²SCAN than its usual form), ferromagnetic fcc Co (lower in r²SCAN than its usual form), ferromagnetic fcc Ni, tetragonal In and α-Ga."]}, "run_times": {"relaxation_and_ground_state": ["The learned potential PET-OMat, first guess at the structure, which DFT may not use (8 atoms): 6 s on 4 vCPUs (Intel Xeon).", "r²SCAN single point, 9 runs (8 atoms, spin-polarised): from 13 s (96 k-points) to 54 s (864 k-points) on 4 vCPUs (AMD EPYC), summing to 3.5 min.", "r²SCAN single point, 8 runs (16 atoms, spin-polarised): from 15 s (256 k-points, light settings) to 43 s (420 k-points) on 16 vCPUs (AMD EPYC), summing to 3.0 min.", "r²SCAN relaxation, 3 runs (spin-polarised, 6 steps): from 14 s (8 atoms, 392 k-points) to 49 s (16 atoms, 225 k-points) on 16 vCPUs (AMD EPYC), summing to 1.8 min.", "r²SCAN single point with band energies (8 atoms, 864 k-points, bands at 207 k-points, spin-polarised): 26 s on 16 vCPUs (AMD EPYC).", "Together these used 97 vCPU-minutes."]}}